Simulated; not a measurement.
{"formula": "TaON", "space_group": "P2_1/c", "property": "point defect", "of": {"defect": "interstitial H"}, "method": {"name": "DD-RSH-CAM supercell at one k-point, with the atoms relaxed from where r²SCAN left them after a search in PBEsol, and corrected for its size, with r²SCAN's changes of energy in a larger supercell of 192 atoms", "program": "VASP 6.6.1, with our DFT code for the band gap and the permittivities, and pydefect 0.10.1 for the correction", "known_error": "Hydrogen's levels were 0.13 eV from measured ones on average in eight semiconductors, though in wide gaps it came out deep where a shallow state is also seen; those tests had no larger supercell and no relaxation in the hybrid."}, "notes": ["Charges from +1 to −1 were calculated, in a supercell of 96 atoms whose images lie 10.4 Å apart. There, at one mean-value k-point, away from Γ, VASP relaxed 18 defect structures with PBEsol, and then, with r²SCAN, the best at each charge that the defect held. A relaxation stops, often at its first step in the second functional, once it is predicted to gain under 4 meV more in the first or 8 meV in the second, and that gain is counted. One that runs out of steps may have up to 50 meV left. The size correction (after Kumagai and Oba) uses a static permittivity of 19 to 33 by axis.", "Only its likeliest places were calculated, so a lower one may have been missed. Only the nearest neighbours are listed, so longer bonds may be left out.", "The remaining notes are on the crystal's structure and ground state.", "The gap in r²SCAN is typically 20 to 30% too narrow, by our tests."], "caution": "The crystal's structure or ground state is in some doubt; see the notes after the results.", "values": {"host_band_gap_eV": 3.39, "stable_charges": [1, -1], "transition_levels": [{"charges": "+1/-1", "above_valence_band_eV": 3.05, "below_conduction_band_eV": 0.34}]}, "structure": {"cell": {"a": 4.972, "b": 5.035, "c": 5.186, "beta": 99.64}, "sites": [["Ta", "4e", 0.207, 0.0453, 0.2839], ["O", "4e", 0.4378, 0.1742, 0.653], ["N", "4e", 0.0557, 0.744, 0.5211]], "relaxed_in": "r²SCAN", "starting_structure": "a measured one from the Crystallography Open Database"}, "ground_state": {"method": "r²SCAN", "program": "our DFT code", "energy_above_hull_meV_per_atom": 0, "magnetic_order": "none"}, "notes_on_the_results": {"notes": ["VASP then relaxed the perfect cell and two of the defect's structures in DD-RSH-CAM, on the same lattice. The perfect cell's atoms moved by up to 0.02 Å, which gained 0.07 eV, and the defect's structures were given the same moves beforehand. The valence-band top is the perfect cell's highest level, moved by r²SCAN's step from its k-point to the true top. The gap of 3.39 eV is DD-RSH-CAM's by our DFT code on r²SCAN's structure, plus the 0.04 eV by which relaxing widened it at the cell's k-point. These values leave out spin–orbit coupling, which hardly changes the ground state's gap. DD-RSH-CAM's share of exact exchange falls from 100% at short range to 13% at long range, which is the inverse of the crystal's electronic permittivity, and is half way between at 0.3 Å. Where a band edge is made of d levels whose shell isn't full, DD-RSH-CAM's gap can be far too wide: by 1 to 3 eV in the monoxides from MnO to NiO (Liu et al., 2020, J. Phys.: Condens. Matter 32, 015502). In our tests it is 0.7 eV too wide in TiO₂, whose shell is empty, and in LiCoO₂, whose cobalt has no moment, it is 6.5 eV where HSE06 gives 4.2.", "With r²SCAN, VASP also relaxed the states that are stable or nearly so in a larger supercell, of 192 atoms whose images lie 13.1 Å apart, and corrected them likewise. That changed their energies by +0.01 eV at +1 and −0.01 eV at −1. DD-RSH-CAM wasn't run in that cell, and its energies at those charges are given the same changes.", "As the Fermi level rises through the gap, the defect's charge goes from +1 to −1. (+1/−1) lies 3.05 eV above the valence-band top and 0.34 eV below the conduction-band bottom. It takes more than one electron at once (negative U), and there the charge 0 lies 0.32 eV higher by a hydrogen-like estimate.", "Counting from the valence-band top, the study from r²SCAN's energies, in HSE06's gap of 3.1 eV, has (+1/−1) at 2.80 eV. That puts (+1/−1) 0.32 eV below HSE06's conduction-band bottom.", "At a charge of +1, it has 1 O at 0.98 Å. At a charge of −1, it has 2 Ta at 1.87 Å, 1 O at 1.96 Å and 4 N at 2.05 to 2.19 Å.", "The defect's own relaxation in DD-RSH-CAM gained 0.02 eV at +1 and 0.03 eV at −1.", "From H₂ gas at 1000 K and 1 bar, whatever else that would form, H⁺ costs −1.04 eV with the Fermi level at the valence-band top.", "The remaining notes are on the crystal's structure and ground state.", "Only estimates put some other structures of this formula higher, so one may still be lower. They rest partly on a stored DFT result in ABINIT's r²SCAN, shifted by a fit to the scale of our DFT code's r²SCAN, and partly on a structure that a learned potential relaxed, and DFT didn't."]}, "run_times": {"this_property": ["Our DFT code, r²SCAN DFPT permittivity and Born charges with their ground state (12 atoms, 120 k-points, further k-points of its own for the field's response): 28 s on 4 vCPUs (Intel Xeon Platinum 8375C).", "Our DFT code, RPA@r²SCAN dielectric matrix at one q-point with its ground state (12 atoms, 4 k-points, 1,149 empty bands, 150 eV screening cutoff): 13 s on 16 vCPUs (AMD EPYC).", "Our DFT code, DD-RSH-CAM single point (12 atoms, 80 k-points): 51 s on 16 vCPUs (AMD EPYC).", "Our DFT code, DD-RSH-CAM's screened stand-in single point with band energies (12 atoms, 80 k-points, bands at 5 k-points): 69 s on 16 vCPUs (AMD EPYC).", "Our DFT code, r²SCAN single point (12 atoms, 80 k-points): 8 s on 4 vCPUs (AMD EPYC).", "Our DFT code, HSE06 single point with band energies (12 atoms, 80 k-points, bands at 5 k-points): 49 s on 16 vCPUs (AMD EPYC).", "Our DFT code, r²SCAN single point with band energies (12 atoms, 160 k-points, bands at 4 k-points): 14 s on 4 vCPUs (AMD EPYC).", "Our DFT code, r²SCAN DFPT Γ-point phonons, permittivity and Born charges with their ground state (12 atoms, 120 k-points, further k-points of its own for the field's response): 18 s on 16 vCPUs (AMD EPYC).", "pydefect, finite-size charge corrections, 24 runs: 2 to 4 s each on 4 vCPUs (AMD EPYC), summing to 64 s.", "Its runs, timed or not, include those on the perfect crystal, and the semilocal search for the defect's structures."]}}